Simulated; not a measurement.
{"formula": "AgCoO2", "space_group": "P6_3/mmc", "property": "point defect", "of": {"defect": "O vacancy"}, "method": {"name": "r²SCAN supercell at one k-point, searched from several starting structures in PBEsol, corrected for its size, and set against HSE06's band edges", "program": "VASP 6.6.1, with our DFT code for the band edges and the permittivity, and pydefect 0.10.1 for the correction", "known_error": "Seven anion vacancies' levels were 0.6 eV from measured ones on average; formation energies were 0.5 eV off for Schottky and Frenkel pairs, nearly all in halides, and a like calculation of neutral oxygen vacancies was 0.8 eV off."}, "notes": ["Charges from +2 to 0 were calculated, in a supercell of 96 atoms whose images lie 9.9 Å apart. There, at one mean-value k-point, away from Γ, VASP relaxed five defect structures with PBEsol, and then, with r²SCAN, the best at each charge that the defect held. A relaxation stops, often at its first step in the second functional, once it is predicted to gain under 4 meV more in the first or 8 meV in the second, and that gain is counted. One that runs out of steps may have up to 50 meV left. The size correction (after Kumagai and Oba) uses a static permittivity of 11.3 to 13.0 by axis.", "O₂ is taken as no richer than at 1000 K and 1 bar, and all else is at 0 K.", "The remaining notes are on the crystal's structure and ground state.", "r²SCAN puts Cu's and Ag's filled d levels too high, so such a compound's gap is typically 0.8 to 1.5 eV too narrow, and can close."], "caution": "Some of these results are doubtful; see the notes after them.", "structure": {"cell": {"a": 2.859, "c": 12.282}, "sites": [["Ag", "2c", "1/3", "2/3", 0.25], ["Co", "2a", 0, 0, 0], ["O", "4f", "1/3", "2/3", 0.0778]], "relaxed_in": "r²SCAN", "starting_structure": "a calculated one from the Materials Project"}, "values": {"host_band_gap_eV": 2.76, "stable_charges": [0], "further_charges_may_be_stable": true, "transition_levels": [], "formation_energy_with_fermi_level_at_valence_band_top_eV": {"0": 2.43}, "formation_energy_with_fermi_level_in_mid_gap_eV": 2.43, "growth_for_these_energies": {"favours_the_defect": "most", "chemical_potentials_from_elements_at_0_K_eV": {"O": -1.21}, "in_equilibrium_with": ["elemental Ag", "solid Co₃O₄ from the Materials Project"]}, "opposite_growth": {"chemical_potentials_from_elements_at_0_K_eV": {"O": -1.1}, "in_equilibrium_with": ["O₂ gas at 1000 K and 1 bar"], "adds_to_formation_energy_eV": 0.11}}, "ground_state": {"method": "r²SCAN", "program": "our DFT code", "energy_above_hull_meV_per_atom": 0, "magnetic_order": "none"}, "notes_on_the_results": {"notes": ["Aligned by the mean electrostatic potential, HSE06's valence-band top lies 1.18 eV below r²SCAN's, and its conduction-band bottom 0.53 eV above r²SCAN's, whose gap is 1.06 eV with the supercell's settings. Unless it is said below, a deep level stays put while those edges move, so its depth changes by that edge's shift.", "The defect is neutral at every Fermi level, with no level in the gap.", "At a charge of 0, its 3 nearest Co (at first 1.91 Å away) move about 0.05 Å inwards, and its nearest Ag (at first 2.12 Å away) moves about 0.7 Å inwards.", "No run was made at a negative charge, since the search stops where PBEsol shows no level of the defect's own for more electrons, so such a state isn't ruled out.", "The host's Co may turn high-spin beside a defect, which wasn't sought, so lower states may have been missed. HSE06 may make the gap of a non-magnetic compound of Co far too wide, as it does pyrite's by over 1 eV, so levels may lie nearer one edge or both than is given. The edges' error also passes into the formation energies of charged states, and of those with a shallow or localised carrier."]}, "run_times": {"this_property": ["Our DFT code, r²SCAN single point (8 atoms, 128 k-points): 3 s on 4 vCPUs (AMD EPYC 9R45).", "Our DFT code, HSE06 single point with band energies (8 atoms, 300 k-points, bands at 4 k-points): 50 s on 16 vCPUs (Intel Xeon).", "Our DFT code, r²SCAN single point with band energies (8 atoms, 300 k-points, bands at 4 k-points): 6 s on 4 vCPUs (Intel Xeon).", "Our DFT code, r²SCAN DFPT Γ-point phonons, permittivity and Born charges with their ground state (8 atoms, 363 k-points, further k-points of its own for the field's response): 21 s on 16 vCPUs (AMD EPYC).", "pydefect, finite-size charge corrections, 3 runs: 2 to 3 s each on 4 vCPUs (AMD EPYC), summing to 7 s.", "Its runs, timed or not, include those on the perfect crystal, and any on an element, but not those behind its hull of competing phases."]}}